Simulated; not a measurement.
{"material": "amorphous Al₀.₇Si₀.₃O₁.₂N₀.₃ on 4H-SiC", "family": "amorphous insulators on GaN and silicon carbide", "design": {"channel": "4H-SiC", "host": "Al", "guest": "Si", "share": 0.3, "nitrogen": 0.2}, "what": "one periodic stack of amorphous Al₀.₇Si₀.₃O₁.₂N₀.₃ and 4H-SiC(0001), with two interfaces", "formula": "Al32C120H24N16O64Si134", "method": "Quenched from the melt with the learned potential PET-MAD, and partly relaxed in r²SCAN with the channel's inner planes held. The barriers use this stack's line-up, HSE06 edges for the channel, and dielectric-dependent PBE0 edges for the vibrating glass. The channel is two mirrored halves, whose backs are capped with hydrogen and face each other across a gap.", "check_against_measurements": {"summary": "Barriers for holes were compared with 18 photoemission values from three groups, mostly of simple oxides on GaN. A change of insulator within one group's values was 0.63 eV off, against 1.03 eV for predicting no change, but among the metal oxides alone it was hardly better than predicting no change. Barriers for electrons failed the same check (1.6 eV off, no better than no change), and oxynitrides, the interface's own dipole and the other properties are unchecked.", "properties": {"barrier for holes": {"bar": "missed, with an error in a change of 0.63 eV, where 0.5 was allowed and predicting no change gives 1.03", "least_change_taken_as_resolved": "0.65 eV"}}, "failed": {"barrier for electrons": "an error in a change of 1.63 eV, against a bar of 0.50 and 1.60 for predicting no change"}}, "known_limit": "Against 12 measured cases on GaN and SiC, ten of this method's conduction edges were within about 0.8 eV, as often high as low. MgO's was about 3 eV too low, and that of an oxide of Al and Ti 1.5 eV too high. So a change in the barrier for electrons between insulators was no better than predicting none.", "caveats": ["By our own rule, a cell is partly crystallised if its cations' strongest Bragg peak is over half a perfect crystal's. Glassy ones have 0.15 to 0.4 of it, and some lie between.", "The hybrid's gaps of these glasses can miss those of real films by about 2 eV either way. Silica's is 9.9 eV against a measured 8.9 (Afanas'ev and Stesmans, 2000), and MgO's barriers on GaN are 2.3 eV for holes and 0.1 for electrons, against a measured 1.2 and 2.8 (Supardan and colleagues, 2019)."], "against_photoemission": "This very pair wasn't compared. In the check's Al₂O₃ on 4H-SiC, the insulator's conduction edge over the channel's valence edge is 0.82 eV below one group's measured value, and the barrier for holes is 0.71 eV above one group's measured value. Nitrogen moves the valence edge, and this design may miss by another amount.", "quench_ps": 13.8, "partly_crystallised": false, "strongest_bragg_peak_of_the_cations": 0.352, "barriers_ev": {"electrons": 1.31, "holes": 2.022}, "r2scan_gap_at_one_k_point_ev": 2.787, "largest_force_left_ev_angstrom": 0.088, "structure_from_learned_potential": {"lattice_angstrom": [[9.228, 5.328, 0.0], [-9.228, 5.328, 0.0], [0.0, 0.0, 44.849]], "sites_fractional": [["Si", 0.996, 0.497, 0.6102], ["Si", 0.1643, 0.8307, 0.6113], ["Si", 0.0004, 0.0073, 0.6106], ["Si", 0.1531, 0.329, 0.6114], ["Si", 0.3351, 0.6642, 0.6107], ["Si", 0.3319, 0.1672, 0.612], ["Si", 0.4866, 0.4927, 0.6118], ["Si", 0.6683, 0.8359, 0.6107], ["Si", 0.4931, 0.9963, 0.6119], ["Si", 0.6643, 0.3309, 0.6113], ["Si", 0.8301, 0.6696, 0.6121], ["Si", 0.8257, 0.1647, 0.6099], ["C", 0.1656, 0.665, 0.5977], ["C", 0.3277, 0.9974, 0.5977], ["C", 0.1664, 0.1694, 0.597], ["C", 0.325, 0.4948, 0.5966], ["C", 0.5002, 0.8324, 0.5969], ["C", 0.4986, 0.3337, 0.5976], ["C", 0.6612, 0.6636, 0.5991], ["C", 0.8321, 0.9995, 0.596], ["C", 0.6588, 0.1637, 0.5963], ["C", 0.8316, 0.5034, 0.5979], ["C", 0.9979, 0.8345, 0.5984], ["C", 0.9922, 0.3324, 0.5958], ["Si", 0.1668, 0.6664, 0.555], ["Si", 0.3324, 0.9995, 0.5553], ["Si", 0.1669, 0.1675, 0.555], ["Si", 0.3316, 0.4986, 0.5548], ["Si", 0.5005, 0.8335, 0.555], ["Si", 0.4996, 0.3332, 0.5553], ["Si", 0.6656, 0.6659, 0.5554], ["Si", 0.833, 1.0, 0.5545], ["Si", 0.6649, 0.166, 0.5549], ["Si", 0.833, 0.5006, 0.5551], ["Si", 0.9998, 0.8336, 0.5552], ["Si", 0.9988, 0.3334, 0.5544], ["C", 0.1667, 0.5, 0.541], ["C", 0.3333, 0.8333, 0.541], ["C", 0.1667, 1.0, 0.541], ["C", 0.3333, 0.3333, 0.541], ["C", 0.5, 0.6667, 0.541], ["C", 0.5, 0.1667, 0.541], ["C", 0.6667, 0.5, 0.541], ["C", 0.8333, 0.8333, 0.541], ["C", 0.6667, 1.0, 0.541], ["C", 0.8333, 0.3333, 0.541], ["C", 0.0, 0.6667, 0.541], ["C", 0.0, 0.1667, 0.541], ["Si", 0.1667, 0.5, 0.4988], ["Si", 0.3333, 0.8333, 0.4988], ["Si", 0.1667, 1.0, 0.4988], ["Si", 0.3333, 0.3333, 0.4988], ["Si", 0.5, 0.6667, 0.4988], ["Si", 0.5, 0.1667, 0.4988], ["Si", 0.6667, 0.5, 0.4988], ["Si", 0.8333, 0.8333, 0.4988], ["Si", 0.6667, 1.0, 0.4988], ["Si", 0.8333, 0.3333, 0.4988], ["Si", 0.0, 0.6667, 0.4988], ["Si", 0.0, 0.1667, 0.4988], ["C", 0.1667, 0.6667, 0.4847], ["C", 0.3333, 0.0, 0.4847], ["C", 0.1667, 0.1667, 0.4847], ["C", 0.3333, 0.5, 0.4847], ["C", 0.5, 0.8333, 0.4847], ["C", 0.5, 0.3333, 0.4847], ["C", 0.6667, 0.6667, 0.4847], ["C", 0.8333, 0.0, 0.4847], ["C", 0.6667, 0.1667, 0.4847], ["C", 0.8333, 0.5, 0.4847], ["C", 0.0, 0.8333, 0.4847], ["C", 0.0, 0.3333, 0.4847], ["Si", 0.1667, 0.6667, 0.4426], ["Si", 0.3333, 0.0, 0.4426], ["Si", 0.1667, 0.1667, 0.4426], ["Si", 0.3333, 0.5, 0.4426], ["Si", 0.5, 0.8333, 0.4426], ["Si", 0.5, 0.3333, 0.4426], ["Si", 0.6667, 0.6667, 0.4426], ["Si", 0.8333, 0.0, 0.4426], ["Si", 0.6667, 0.1667, 0.4426], ["Si", 0.8333, 0.5, 0.4426], ["Si", 0.0, 0.8333, 0.4426], ["Si", 0.0, 0.3333, 0.4426], ["C", 1.0, 0.5, 0.4287], ["C", 0.1667, 0.8333, 0.4287], ["C", 0.0, 0.0, 0.4287], ["C", 0.1667, 0.3333, 0.4287], ["C", 0.3333, 0.6667, 0.4287], ["C", 0.3333, 0.1667, 0.4287], ["C", 0.5, 0.5, 0.4287], ["C", 0.6667, 0.8333, 0.4287], ["C", 0.5, 1.0, 0.4287], ["C", 0.6667, 0.3333, 0.4287], ["C", 0.8333, 0.6667, 0.4287], ["C", 0.8333, 0.1667, 0.4287], ["Si", 1.0, 0.5, 0.3865], ["Si", 0.1667, 0.8333, 0.3865], ["Si", 0.0, 0.0, 0.3865], ["Si", 0.1667, 0.3333, 0.3865], ["Si", 0.3333, 0.6667, 0.3865], ["Si", 0.3333, 0.1667, 0.3865], ["Si", 0.5, 0.5, 0.3865], ["Si", 0.6667, 0.8333, 0.3865], ["Si", 0.5, 1.0, 0.3865], ["Si", 0.6667, 0.3333, 0.3865], ["Si", 0.8333, 0.6667, 0.3865], ["Si", 0.8333, 0.1667, 0.3865], ["C", 0.1667, 0.6667, 0.3724], ["C", 0.3333, 0.0, 0.3724], ["C", 0.1667, 0.1667, 0.3724], ["C", 0.3333, 0.5, 0.3724], ["C", 0.5, 0.8333, 0.3724], ["C", 0.5, 0.3333, 0.3724], ["C", 0.6667, 0.6667, 0.3724], ["C", 0.8333, 0.0, 0.3724], ["C", 0.6667, 0.1667, 0.3724], ["C", 0.8333, 0.5, 0.3724], ["C", 0.0, 0.8333, 0.3724], ["C", 0.0, 0.3333, 0.3724], ["H", 0.1667, 0.6667, 0.3486], ["H", 0.3333, 0.0, 0.3486], ["H", 0.1667, 0.1667, 0.3486], ["H", 0.3333, 0.5, 0.3486], ["H", 0.5, 0.8333, 0.3486], ["H", 0.5, 0.3333, 0.3486], ["H", 0.6667, 0.6667, 0.3486], ["H", 0.8333, 0.0, 0.3486], ["H", 0.6667, 0.1667, 0.3486], ["H", 0.8333, 0.5, 0.3486], ["H", 0.0, 0.8333, 0.3486], ["H", 0.0, 0.3333, 0.3486], ["Si", 0.0052, 0.5064, 0.9994], ["Si", 0.1645, 0.8339, 0.997], ["Si", 0.0006, 0.0069, 0.0027], ["Si", 0.1734, 0.3445, 0.9978], ["Si", 0.3441, 0.6768, 0.0015], ["Si", 0.33, 0.1747, 0.9979], ["Si", 0.5037, 0.5058, 0.0015], ["Si", 0.6708, 0.8405, 0.9996], ["Si", 0.4988, 0.0051, 0.0014], ["Si", 0.6679, 0.3427, 0.9998], ["Si", 0.834, 0.6715, 0.0027], ["Si", 0.8363, 0.1688, 0.9981], ["C", 0.1728, 0.6731, 0.0131], ["C", 0.3298, 0.0046, 0.0121], ["C", 0.1669, 0.1758, 0.0137], ["C", 0.3368, 0.5064, 0.0139], ["C", 0.5051, 0.841, 0.0152], ["C", 0.4994, 0.3362, 0.0143], ["C", 0.6671, 0.6727, 0.0153], ["C", 0.8339, 0.0046, 0.015], ["C", 0.6694, 0.1737, 0.0122], ["C", 0.8374, 0.5039, 0.0145], ["C", 0.0035, 0.839, 0.0145], ["C", 0.0032, 0.338, 0.0122], ["Si", 0.1678, 0.6683, 0.0558], ["Si", 0.3318, 0.0006, 0.0552], ["Si", 0.167, 0.169, 0.0559], ["Si", 0.3336, 0.5007, 0.0563], ["Si", 0.501, 0.8343, 0.0567], ["Si", 0.4997, 0.3333, 0.0561], ["Si", 0.6665, 0.668, 0.0567], ["Si", 0.833, 0.0005, 0.0565], ["Si", 0.6675, 0.1683, 0.0555], ["Si", 0.8341, 0.5001, 0.0563], ["Si", 0.0012, 0.8343, 0.0563], ["Si", 0.0006, 0.3338, 0.0552], ["C", 0.1667, 0.5, 0.0701], ["C", 0.3333, 0.8333, 0.0701], ["C", 0.1667, 1.0, 0.0701], ["C", 0.3333, 0.3333, 0.0701], ["C", 0.5, 0.6667, 0.0701], ["C", 0.5, 0.1667, 0.0701], ["C", 0.6667, 0.5, 0.0701], ["C", 0.8333, 0.8333, 0.0701], ["C", 0.6667, 1.0, 0.0701], ["C", 0.8333, 0.3333, 0.0701], ["C", 0.0, 0.6667, 0.0701], ["C", 0.0, 0.1667, 0.0701], ["Si", 0.1667, 0.5, 0.1123], ["Si", 0.3333, 0.8333, 0.1123], ["Si", 0.1667, 1.0, 0.1123], ["Si", 0.3333, 0.3333, 0.1123], ["Si", 0.5, 0.6667, 0.1123], ["Si", 0.5, 0.1667, 0.1123], ["Si", 0.6667, 0.5, 0.1123], ["Si", 0.8333, 0.8333, 0.1123], ["Si", 0.6667, 1.0, 0.1123], ["Si", 0.8333, 0.3333, 0.1123], ["Si", 0.0, 0.6667, 0.1123], ["Si", 0.0, 0.1667, 0.1123], ["C", 0.1667, 0.6667, 0.1263], ["C", 0.3333, 0.0, 0.1263], ["C", 0.1667, 0.1667, 0.1263], ["C", 0.3333, 0.5, 0.1263], ["C", 0.5, 0.8333, 0.1263], ["C", 0.5, 0.3333, 0.1263], ["C", 0.6667, 0.6667, 0.1263], ["C", 0.8333, 0.0, 0.1263], ["C", 0.6667, 0.1667, 0.1263], ["C", 0.8333, 0.5, 0.1263], ["C", 0.0, 0.8333, 0.1263], ["C", 0.0, 0.3333, 0.1263], ["Si", 0.1667, 0.6667, 0.1684], ["Si", 0.3333, 0.0, 0.1684], ["Si", 0.1667, 0.1667, 0.1684], ["Si", 0.3333, 0.5, 0.1684], ["Si", 0.5, 0.8333, 0.1684], ["Si", 0.5, 0.3333, 0.1684], ["Si", 0.6667, 0.6667, 0.1684], ["Si", 0.8333, 0.0, 0.1684], ["Si", 0.6667, 0.1667, 0.1684], ["Si", 0.8333, 0.5, 0.1684], ["Si", 0.0, 0.8333, 0.1684], ["Si", 0.0, 0.3333, 0.1684], ["C", 1.0, 0.5, 0.1823], ["C", 0.1667, 0.8333, 0.1823], ["C", 0.0, 0.0, 0.1823], ["C", 0.1667, 0.3333, 0.1823], ["C", 0.3333, 0.6667, 0.1823], ["C", 0.3333, 0.1667, 0.1823], ["C", 0.5, 0.5, 0.1823], ["C", 0.6667, 0.8333, 0.1823], ["C", 0.5, 1.0, 0.1823], ["C", 0.6667, 0.3333, 0.1823], ["C", 0.8333, 0.6667, 0.1823], ["C", 0.8333, 0.1667, 0.1823], ["Si", 1.0, 0.5, 0.2246], ["Si", 0.1667, 0.8333, 0.2246], ["Si", 0.0, 0.0, 0.2246], ["Si", 0.1667, 0.3333, 0.2246], ["Si", 0.3333, 0.6667, 0.2246], ["Si", 0.3333, 0.1667, 0.2246], ["Si", 0.5, 0.5, 0.2246], ["Si", 0.6667, 0.8333, 0.2246], ["Si", 0.5, 1.0, 0.2246], ["Si", 0.6667, 0.3333, 0.2246], ["Si", 0.8333, 0.6667, 0.2246], ["Si", 0.8333, 0.1667, 0.2246], ["C", 0.1667, 0.6667, 0.2386], ["C", 0.3333, 0.0, 0.2386], ["C", 0.1667, 0.1667, 0.2386], ["C", 0.3333, 0.5, 0.2386], ["C", 0.5, 0.8333, 0.2386], ["C", 0.5, 0.3333, 0.2386], ["C", 0.6667, 0.6667, 0.2386], ["C", 0.8333, 0.0, 0.2386], ["C", 0.6667, 0.1667, 0.2386], ["C", 0.8333, 0.5, 0.2386], ["C", 0.0, 0.8333, 0.2386], ["C", 0.0, 0.3333, 0.2386], ["H", 0.1667, 0.6667, 0.2625], ["H", 0.3333, 0.0, 0.2625], ["H", 0.1667, 0.1667, 0.2625], ["H", 0.3333, 0.5, 0.2625], ["H", 0.5, 0.8333, 0.2625], ["H", 0.5, 0.3333, 0.2625], ["H", 0.6667, 0.6667, 0.2625], ["H", 0.8333, 0.0, 0.2625], ["H", 0.6667, 0.1667, 0.2625], ["H", 0.8333, 0.5, 0.2625], ["H", 0.0, 0.8333, 0.2625], ["H", 0.0, 0.3333, 0.2625], ["N", 0.4851, 0.9766, 0.6494], ["O", 0.9082, 0.9266, 0.6946], ["N", 0.4868, 0.7539, 0.8591], ["O", 0.6197, 0.3615, 0.8624], ["N", 0.1446, 0.5816, 0.7491], ["Si", 0.0834, 0.6538, 0.9382], ["Si", 0.9017, 0.8591, 0.7293], ["Al", 0.6929, 0.1142, 0.9067], ["O", 0.532, 0.1989, 0.695], ["O", 0.6601, 0.9836, 0.7021], ["O", 0.2219, 0.4654, 0.8458], ["O", 0.7356, 0.3013, 0.9094], ["Al", 0.5918, 0.3487, 0.9013], ["Al", 0.8433, 0.6891, 0.8987], ["N", 0.4544, 0.9141, 0.803], ["O", 0.2057, 0.3773, 0.961], ["O", 0.7981, 0.2191, 0.817], ["Al", 0.0201, 0.6685, 0.741], ["O", 0.3096, 0.4471, 0.751], ["O", 0.9541, 0.1856, 0.6975], ["O", 0.3435, 0.7829, 0.6988], ["O", 0.4021, 0.6126, 0.8009], ["Al", 0.1911, 0.608, 0.708], ["O", 0.0107, 0.371, 0.9062], ["Si", 0.8494, 0.9015, 0.7874], ["O", 0.8476, 0.9463, 0.7512], ["O", 0.38, 0.6936, 0.9633], ["O", 0.3113, 0.1879, 0.9629], ["O", 0.5792, 0.4759, 0.7555], ["O", 0.8235, 0.6779, 0.8612], ["Al", 0.5135, 0.805, 0.7115], ["Al", 0.9755, 0.8347, 0.9498], ["Al", 0.3266, 0.9066, 0.6736], ["N", 0.9512, 0.6006, 0.9112], ["Al", 0.3164, 0.6033, 0.7649], ["O", 0.9877, 0.496, 0.6484], ["O", 0.6423, 0.0647, 0.7564], ["Al", 0.2322, 0.0009, 0.7357], ["Si", 0.005, 0.2192, 0.8943], ["O", 0.3541, 0.9542, 0.7501], ["Si", 0.6791, 0.3299, 0.6834], ["O", 0.1207, 0.1947, 0.9117], ["Al", 0.364, 0.192, 0.6859], ["O", 0.667, 0.3755, 0.9636], ["Al", 0.9942, 0.3535, 0.8356], ["O", 0.1779, 0.1772, 0.6931], ["Al", 0.6836, 0.2307, 0.8444], ["O", 0.5365, 0.9266, 0.915], ["O", 0.3469, 0.6553, 0.6469], ["Si", 0.9071, 0.4365, 0.8957], ["Al", 0.9879, 0.6527, 0.6652], ["O", 0.7657, 0.7059, 0.7186], ["Al", 0.3873, 0.5673, 0.873], ["O", 0.9863, 0.9942, 0.9655], ["Al", 0.4727, 0.9012, 0.8745], ["Si", 0.0174, 0.0912, 0.6795], ["O", 0.0413, 0.6384, 0.7009], ["Al", 0.3926, 0.3476, 0.7645], ["O", 0.4216, 0.3661, 0.7058], ["O", 0.5206, 0.5111, 0.9648], ["N", 0.882, 0.4196, 0.8572], ["O", 0.0062, 0.0225, 0.6468], ["Al", 0.7865, 0.5204, 0.8454], ["Si", 0.4744, 0.936, 0.7656], ["O", 0.4652, 0.781, 0.7511], ["O", 0.6287, 0.0857, 0.87], ["Al", 0.2614, 0.5324, 0.937], ["Al", 0.2481, 0.339, 0.7164], ["O", 0.3392, 0.1694, 0.6474], ["Al", 0.5936, 0.5251, 0.7154], ["O", 0.8002, 0.734, 0.7881], ["O", 0.8952, 0.26, 0.7564], ["O", 0.5079, 0.175, 0.8249], ["N", 0.2538, 0.168, 0.7524], ["O", 0.2698, 0.0013, 0.6968], ["Al", 0.2887, 0.2711, 0.9302], ["N", 0.1292, 0.809, 0.9587], ["O", 0.687, 0.8506, 0.6484], ["Si", 0.673, 0.527, 0.9521], ["O", 0.4611, 0.4833, 0.8479], ["Al", 0.7916, 0.1588, 0.7213], ["O", 0.7105, 0.4849, 0.6947], ["O", 0.4163, 0.2595, 0.9088], ["N", 0.6674, 0.8583, 0.9606], ["O", 0.0268, 0.5182, 0.9631], ["O", 0.6766, 0.4631, 0.8127], ["Si", 0.5169, 0.8598, 0.9497], ["Al", 0.6598, 0.0069, 0.6622], ["Si", 0.387, 0.5605, 0.6706], ["O", 0.3494, 0.4933, 0.9092], ["O", 0.8429, 0.0866, 0.9082], ["N", 0.8178, 0.1604, 0.647], ["O", 0.1152, 0.318, 0.6467], ["Al", 0.1876, 0.1144, 0.7917], ["O", 0.842, 0.1501, 0.9624], ["Al", 0.9615, 0.3152, 0.667], ["O", 0.2177, 0.6548, 0.9213], ["Si", 0.9862, 0.4408, 0.7681], ["O", 0.8131, 0.3054, 0.6961], ["N", 0.8847, 0.5223, 0.7645], ["Si", 0.3751, 0.9974, 0.8233], ["Al", 0.5, 0.3444, 0.8304], ["O", 0.8933, 0.8524, 0.9175], ["O", 0.8445, 0.6879, 0.6512], ["O", 0.155, 0.8066, 0.6494], ["Al", 0.741, 0.5522, 0.778], ["O", 0.679, 0.3403, 0.6471], ["N", 0.0442, 0.8499, 0.7408], ["Al", 0.772, 0.1169, 0.7856], ["O", 0.9999, 0.0328, 0.7995], ["O", 0.4889, 0.9821, 0.9651], ["Al", 0.7391, 0.7571, 0.6773], ["O", 0.0556, 0.428, 0.7995], ["Si", 0.3362, 0.4607, 0.8224], ["Al", 0.8456, 0.9981, 0.9429], ["O", 0.6715, 0.5322, 0.9155], ["N", 0.5417, 0.6631, 0.6935], ["O", 0.3469, 0.9332, 0.8567], ["N", 0.8221, 0.6702, 0.9652], ["N", 0.2361, 0.4788, 0.6936], ["O", 0.2423, 0.002, 0.8083], ["N", 0.3373, 0.3166, 0.8054], ["Al", 0.5228, 0.7993, 0.8195], ["O", 0.4574, 0.4859, 0.6481], ["O", 0.7171, 0.9273, 0.801], ["O", 0.9892, 0.2169, 0.8591]]}, "structure_after_r2scan": {"lattice_angstrom": [[9.228, 5.328, 0.0], [-9.228, 5.328, 0.0], [0.0, 0.0, 44.849]], "sites_fractional": [["Si", 0.9968, 0.4932, 0.6099], ["Si", 0.165, 0.8268, 0.6115], ["Si", 0.0018, 0.004, 0.6108], ["Si", 0.155, 0.3265, 0.6109], ["Si", 0.3367, 0.6611, 0.6103], ["Si", 0.3333, 0.1642, 0.6124], ["Si", 0.4887, 0.4901, 0.6111], ["Si", 0.6697, 0.8319, 0.6105], ["Si", 0.4939, 0.9926, 0.612], ["Si", 0.6651, 0.3278, 0.6111], ["Si", 0.8312, 0.6657, 0.612], ["Si", 0.8256, 0.1606, 0.6097], ["C", 0.1667, 0.662, 0.5977], ["C", 0.3282, 0.9944, 0.5979], ["C", 0.1678, 0.1663, 0.5972], ["C", 0.3264, 0.4923, 0.5962], ["C", 0.5015, 0.8297, 0.5968], ["C", 0.4994, 0.3304, 0.5976], ["C", 0.6627, 0.6607, 0.5989], ["C", 0.8335, 0.9965, 0.596], ["C", 0.6593, 0.1611, 0.5962], ["C", 0.8323, 0.5001, 0.5979], ["C", 0.9989, 0.8317, 0.5987], ["C", 0.9929, 0.329, 0.5956], ["Si", 0.1671, 0.6658, 0.5551], ["Si", 0.3324, 0.999, 0.5554], ["Si", 0.1672, 0.167, 0.5552], ["Si", 0.3317, 0.4981, 0.5547], ["Si", 0.5009, 0.8331, 0.5549], ["Si", 0.4996, 0.3325, 0.5553], ["Si", 0.666, 0.6655, 0.5554], ["Si", 0.8334, 0.9996, 0.5546], ["Si", 0.6647, 0.1654, 0.5549], ["Si", 0.833, 0.5001, 0.5551], ["Si", 0.0001, 0.8333, 0.5554], ["Si", 0.9987, 0.3328, 0.5543], ["C", 0.1667, 0.5, 0.541], ["C", 0.3333, 0.8333, 0.541], ["C", 0.1667, 1.0, 0.541], ["C", 0.3333, 0.3333, 0.541], ["C", 0.5, 0.6667, 0.541], ["C", 0.5, 0.1667, 0.541], ["C", 0.6667, 0.5, 0.541], ["C", 0.8333, 0.8333, 0.541], ["C", 0.6667, 1.0, 0.541], ["C", 0.8333, 0.3333, 0.541], ["C", 0.0, 0.6667, 0.541], ["C", 0.0, 0.1667, 0.541], ["Si", 0.1667, 0.5, 0.4988], ["Si", 0.3333, 0.8333, 0.4988], ["Si", 0.1667, 1.0, 0.4988], ["Si", 0.3333, 0.3333, 0.4988], ["Si", 0.5, 0.6667, 0.4988], ["Si", 0.5, 0.1667, 0.4988], ["Si", 0.6667, 0.5, 0.4988], ["Si", 0.8333, 0.8333, 0.4988], ["Si", 0.6667, 1.0, 0.4988], ["Si", 0.8333, 0.3333, 0.4988], ["Si", 0.0, 0.6667, 0.4988], ["Si", 0.0, 0.1667, 0.4988], ["C", 0.1667, 0.6667, 0.4847], ["C", 0.3333, 0.0, 0.4847], ["C", 0.1667, 0.1667, 0.4847], ["C", 0.3333, 0.5, 0.4847], ["C", 0.5, 0.8333, 0.4847], ["C", 0.5, 0.3333, 0.4847], ["C", 0.6667, 0.6667, 0.4847], ["C", 0.8333, 0.0, 0.4847], ["C", 0.6667, 0.1667, 0.4847], ["C", 0.8333, 0.5, 0.4847], ["C", 0.0, 0.8333, 0.4847], ["C", 0.0, 0.3333, 0.4847], ["Si", 0.1667, 0.6667, 0.4426], ["Si", 0.3333, 0.0, 0.4426], ["Si", 0.1667, 0.1667, 0.4426], ["Si", 0.3333, 0.5, 0.4426], ["Si", 0.5, 0.8333, 0.4426], ["Si", 0.5, 0.3333, 0.4426], ["Si", 0.6667, 0.6667, 0.4426], ["Si", 0.8333, 0.0, 0.4426], ["Si", 0.6667, 0.1667, 0.4426], ["Si", 0.8333, 0.5, 0.4426], ["Si", 0.0, 0.8333, 0.4426], ["Si", 0.0, 0.3333, 0.4426], ["C", 1.0, 0.5, 0.4287], ["C", 0.1667, 0.8333, 0.4287], ["C", 0.0, 0.0, 0.4287], ["C", 0.1667, 0.3333, 0.4287], ["C", 0.3333, 0.6667, 0.4287], ["C", 0.3333, 0.1667, 0.4287], ["C", 0.5, 0.5, 0.4287], ["C", 0.6667, 0.8333, 0.4287], ["C", 0.5, 1.0, 0.4287], ["C", 0.6667, 0.3333, 0.4287], ["C", 0.8333, 0.6667, 0.4287], ["C", 0.8333, 0.1667, 0.4287], ["Si", 1.0, 0.5, 0.3865], ["Si", 0.1667, 0.8333, 0.3865], ["Si", 0.0, 0.0, 0.3865], ["Si", 0.1667, 0.3333, 0.3865], ["Si", 0.3333, 0.6667, 0.3865], ["Si", 0.3333, 0.1667, 0.3865], ["Si", 0.5, 0.5, 0.3865], ["Si", 0.6667, 0.8333, 0.3865], ["Si", 0.5, 1.0, 0.3865], ["Si", 0.6667, 0.3333, 0.3865], ["Si", 0.8333, 0.6667, 0.3865], ["Si", 0.8333, 0.1667, 0.3865], ["C", 0.1667, 0.6667, 0.3724], ["C", 0.3333, 0.0, 0.3724], ["C", 0.1667, 0.1667, 0.3724], ["C", 0.3333, 0.5, 0.3724], ["C", 0.5, 0.8333, 0.3724], ["C", 0.5, 0.3333, 0.3724], ["C", 0.6667, 0.6667, 0.3724], ["C", 0.8333, 0.0, 0.3724], ["C", 0.6667, 0.1667, 0.3724], ["C", 0.8333, 0.5, 0.3724], ["C", 0.0, 0.8333, 0.3724], ["C", 0.0, 0.3333, 0.3724], ["H", 0.1667, 0.6667, 0.3486], ["H", 0.3333, 0.0, 0.3486], ["H", 0.1667, 0.1667, 0.3486], ["H", 0.3333, 0.5, 0.3486], ["H", 0.5, 0.8333, 0.3486], ["H", 0.5, 0.3333, 0.3486], ["H", 0.6667, 0.6667, 0.3486], ["H", 0.8333, 0.0, 0.3486], ["H", 0.6667, 0.1667, 0.3486], ["H", 0.8333, 0.5, 0.3486], ["H", 0.0, 0.8333, 0.3486], ["H", 0.0, 0.3333, 0.3486], ["Si", 0.0044, 0.5029, 0.9998], ["Si", 0.1638, 0.829, 0.9963], ["Si", 0.0014, 0.0031, 0.0022], ["Si", 0.1717, 0.3416, 0.9985], ["Si", 0.3433, 0.6728, 0.0019], ["Si", 0.331, 0.173, 0.9975], ["Si", 0.5041, 0.5032, 0.001], ["Si", 0.6708, 0.8383, 0.0004], ["Si", 0.4984, 0.0025, 0.001], ["Si", 0.668, 0.3401, 0.9998], ["Si", 0.8335, 0.6689, 0.0018], ["Si", 0.8372, 0.1701, 0.9997], ["C", 0.1727, 0.67, 0.0131], ["C", 0.3297, 0.0022, 0.0115], ["C", 0.1668, 0.1723, 0.0134], ["C", 0.3377, 0.5039, 0.014], ["C", 0.5043, 0.8389, 0.0153], ["C", 0.4996, 0.3343, 0.0141], ["C", 0.6671, 0.6704, 0.0151], ["C", 0.8355, 0.0033, 0.015], ["C", 0.6681, 0.1711, 0.0124], ["C", 0.8372, 0.5023, 0.0144], ["C", 0.0035, 0.8361, 0.014], ["C", 0.0032, 0.3368, 0.0134], ["Si", 0.1679, 0.6678, 0.0557], ["Si", 0.3316, 0.0001, 0.055], ["Si", 0.1667, 0.1681, 0.0558], ["Si", 0.334, 0.5003, 0.0563], ["Si", 0.5008, 0.8339, 0.0568], ["Si", 0.4996, 0.3329, 0.0559], ["Si", 0.6664, 0.6674, 0.0566], ["Si", 0.8335, 0.0002, 0.0565], ["Si", 0.667, 0.1679, 0.0556], ["Si", 0.8339, 0.4998, 0.0562], ["Si", 0.0012, 0.8337, 0.0561], ["Si", 0.0006, 0.3336, 0.0557], ["C", 0.1667, 0.5, 0.0701], ["C", 0.3333, 0.8333, 0.0701], ["C", 0.1667, 1.0, 0.0701], ["C", 0.3333, 0.3333, 0.0701], ["C", 0.5, 0.6667, 0.0701], ["C", 0.5, 0.1667, 0.0701], ["C", 0.6667, 0.5, 0.0701], ["C", 0.8333, 0.8333, 0.0701], ["C", 0.6667, 1.0, 0.0701], ["C", 0.8333, 0.3333, 0.0701], ["C", 0.0, 0.6667, 0.0701], ["C", 0.0, 0.1667, 0.0701], ["Si", 0.1667, 0.5, 0.1123], ["Si", 0.3333, 0.8333, 0.1123], ["Si", 0.1667, 1.0, 0.1123], ["Si", 0.3333, 0.3333, 0.1123], ["Si", 0.5, 0.6667, 0.1123], ["Si", 0.5, 0.1667, 0.1123], ["Si", 0.6667, 0.5, 0.1123], ["Si", 0.8333, 0.8333, 0.1123], ["Si", 0.6667, 1.0, 0.1123], ["Si", 0.8333, 0.3333, 0.1123], ["Si", 0.0, 0.6667, 0.1123], ["Si", 0.0, 0.1667, 0.1123], ["C", 0.1667, 0.6667, 0.1263], ["C", 0.3333, 0.0, 0.1263], ["C", 0.1667, 0.1667, 0.1263], ["C", 0.3333, 0.5, 0.1263], ["C", 0.5, 0.8333, 0.1263], ["C", 0.5, 0.3333, 0.1263], ["C", 0.6667, 0.6667, 0.1263], ["C", 0.8333, 0.0, 0.1263], ["C", 0.6667, 0.1667, 0.1263], ["C", 0.8333, 0.5, 0.1263], ["C", 0.0, 0.8333, 0.1263], ["C", 0.0, 0.3333, 0.1263], ["Si", 0.1667, 0.6667, 0.1684], ["Si", 0.3333, 0.0, 0.1684], ["Si", 0.1667, 0.1667, 0.1684], ["Si", 0.3333, 0.5, 0.1684], ["Si", 0.5, 0.8333, 0.1684], ["Si", 0.5, 0.3333, 0.1684], ["Si", 0.6667, 0.6667, 0.1684], ["Si", 0.8333, 0.0, 0.1684], ["Si", 0.6667, 0.1667, 0.1684], ["Si", 0.8333, 0.5, 0.1684], ["Si", 0.0, 0.8333, 0.1684], ["Si", 0.0, 0.3333, 0.1684], ["C", 1.0, 0.5, 0.1823], ["C", 0.1667, 0.8333, 0.1823], ["C", 0.0, 0.0, 0.1823], ["C", 0.1667, 0.3333, 0.1823], ["C", 0.3333, 0.6667, 0.1823], ["C", 0.3333, 0.1667, 0.1823], ["C", 0.5, 0.5, 0.1823], ["C", 0.6667, 0.8333, 0.1823], ["C", 0.5, 1.0, 0.1823], ["C", 0.6667, 0.3333, 0.1823], ["C", 0.8333, 0.6667, 0.1823], ["C", 0.8333, 0.1667, 0.1823], ["Si", 1.0, 0.5, 0.2246], ["Si", 0.1667, 0.8333, 0.2246], ["Si", 0.0, 0.0, 0.2246], ["Si", 0.1667, 0.3333, 0.2246], ["Si", 0.3333, 0.6667, 0.2246], ["Si", 0.3333, 0.1667, 0.2246], ["Si", 0.5, 0.5, 0.2246], ["Si", 0.6667, 0.8333, 0.2246], ["Si", 0.5, 1.0, 0.2246], ["Si", 0.6667, 0.3333, 0.2246], ["Si", 0.8333, 0.6667, 0.2246], ["Si", 0.8333, 0.1667, 0.2246], ["C", 0.1667, 0.6667, 0.2386], ["C", 0.3333, 0.0, 0.2386], ["C", 0.1667, 0.1667, 0.2386], ["C", 0.3333, 0.5, 0.2386], ["C", 0.5, 0.8333, 0.2386], ["C", 0.5, 0.3333, 0.2386], ["C", 0.6667, 0.6667, 0.2386], ["C", 0.8333, 0.0, 0.2386], ["C", 0.6667, 0.1667, 0.2386], ["C", 0.8333, 0.5, 0.2386], ["C", 0.0, 0.8333, 0.2386], ["C", 0.0, 0.3333, 0.2386], ["H", 0.1667, 0.6667, 0.2625], ["H", 0.3333, 0.0, 0.2625], ["H", 0.1667, 0.1667, 0.2625], ["H", 0.3333, 0.5, 0.2625], ["H", 0.5, 0.8333, 0.2625], ["H", 0.5, 0.3333, 0.2625], ["H", 0.6667, 0.6667, 0.2625], ["H", 0.8333, 0.0, 0.2625], ["H", 0.6667, 0.1667, 0.2625], ["H", 0.8333, 0.5, 0.2625], ["H", 0.0, 0.8333, 0.2625], ["H", 0.0, 0.3333, 0.2625], ["N", 0.4869, 0.9694, 0.6494], ["O", 0.9133, 0.9139, 0.6955], ["N", 0.4877, 0.7258, 0.86], ["O", 0.6249, 0.3358, 0.862], ["N", 0.1461, 0.5571, 0.7489], ["Si", 0.0843, 0.6392, 0.938], ["Si", 0.905, 0.8409, 0.7299], ["Al", 0.6945, 0.0943, 0.9058], ["O", 0.5401, 0.1888, 0.6953], ["O", 0.6653, 0.9737, 0.7023], ["O", 0.2249, 0.4367, 0.8464], ["O", 0.7393, 0.2806, 0.9087], ["Al", 0.5997, 0.3329, 0.901], ["Al", 0.8564, 0.6698, 0.8962], ["N", 0.4486, 0.8796, 0.8045], ["O", 0.1982, 0.3719, 0.9623], ["O", 0.7993, 0.1912, 0.8163], ["Al", 0.0216, 0.6459, 0.7414], ["O", 0.3059, 0.4168, 0.7508], ["O", 0.9585, 0.1748, 0.6964], ["O", 0.3504, 0.7707, 0.6988], ["O", 0.4035, 0.5834, 0.8012], ["Al", 0.1974, 0.5965, 0.7082], ["O", 0.0161, 0.3495, 0.9051], ["Si", 0.8518, 0.8752, 0.7884], ["O", 0.851, 0.926, 0.7525], ["O", 0.3844, 0.6876, 0.9637], ["O", 0.3163, 0.1882, 0.9623], ["O", 0.5802, 0.4556, 0.7551], ["O", 0.827, 0.6497, 0.859], ["Al", 0.5193, 0.7935, 0.7124], ["Al", 0.9771, 0.8283, 0.9477], ["Al", 0.3287, 0.8904, 0.6733], ["N", 0.9563, 0.5773, 0.9098], ["Al", 0.3161, 0.5748, 0.7653], ["O", 0.9874, 0.4879, 0.648], ["O", 0.6335, 0.0365, 0.7581], ["Al", 0.2356, 0.9744, 0.7361], ["Si", 0.0077, 0.196, 0.8942], ["O", 0.3437, 0.9107, 0.7508], ["Si", 0.6853, 0.3204, 0.6831], ["O", 0.1268, 0.1759, 0.911], ["Al", 0.3697, 0.1775, 0.6864], ["O", 0.6681, 0.3704, 0.9634], ["Al", 0.993, 0.3228, 0.835], ["O", 0.1818, 0.1634, 0.6946], ["Al", 0.6861, 0.2036, 0.844], ["O", 0.5371, 0.9109, 0.9152], ["O", 0.3517, 0.6517, 0.6465], ["Si", 0.9129, 0.4144, 0.8948], ["Al", 0.9885, 0.6422, 0.6657], ["O", 0.7655, 0.6929, 0.7187], ["Al", 0.3892, 0.5391, 0.8736], ["O", 0.9843, 0.9865, 0.9647], ["Al", 0.4758, 0.8746, 0.8754], ["Si", 0.0223, 0.0778, 0.6805], ["O", 0.0475, 0.6246, 0.7009], ["Al", 0.3938, 0.3202, 0.7643], ["O", 0.4281, 0.3538, 0.7052], ["O", 0.5233, 0.5079, 0.964], ["N", 0.8851, 0.3923, 0.8563], ["O", 0.0083, 0.0169, 0.6473], ["Al", 0.7898, 0.4919, 0.844], ["Si", 0.4694, 0.9044, 0.7672], ["O", 0.4665, 0.7532, 0.7516], ["O", 0.6345, 0.0583, 0.8692], ["Al", 0.2695, 0.5206, 0.9379], ["Al", 0.2579, 0.3347, 0.7142], ["O", 0.3416, 0.1644, 0.6479], ["Al", 0.5988, 0.5119, 0.7153], ["O", 0.8024, 0.7074, 0.7879], ["O", 0.8925, 0.2348, 0.7556], ["O", 0.5085, 0.145, 0.8253], ["N", 0.2658, 0.1374, 0.7543], ["O", 0.2773, 0.9871, 0.6971], ["Al", 0.2983, 0.2589, 0.9277], ["N", 0.127, 0.7969, 0.958], ["O", 0.69, 0.8443, 0.6484], ["Si", 0.675, 0.5212, 0.9512], ["O", 0.4649, 0.4567, 0.8484], ["Al", 0.8004, 0.1492, 0.7197], ["O", 0.7193, 0.4755, 0.6949], ["O", 0.4229, 0.2388, 0.9072], ["N", 0.6708, 0.8595, 0.9616], ["O", 0.0226, 0.5083, 0.9635], ["O", 0.6767, 0.4314, 0.8118], ["Si", 0.5175, 0.8532, 0.9504], ["Al", 0.6609, 0.9979, 0.6622], ["Si", 0.3943, 0.5574, 0.6697], ["O", 0.3499, 0.4664, 0.9104], ["O", 0.8463, 0.0705, 0.91], ["N", 0.8156, 0.1529, 0.6467], ["O", 0.1175, 0.3148, 0.6462], ["Al", 0.1927, 0.0852, 0.7927], ["O", 0.846, 0.1591, 0.9638], ["Al", 0.963, 0.305, 0.6658], ["O", 0.2198, 0.6369, 0.9218], ["Si", 0.9878, 0.4166, 0.7679], ["O", 0.821, 0.2976, 0.6957], ["N", 0.886, 0.4974, 0.7643], ["Si", 0.3748, 0.9675, 0.8249], ["Al", 0.5022, 0.3158, 0.8305], ["O", 0.9153, 0.8337, 0.913], ["O", 0.8458, 0.6803, 0.6513], ["O", 0.1553, 0.7974, 0.6496], ["Al", 0.7409, 0.5255, 0.7777], ["O", 0.6796, 0.3338, 0.647], ["N", 0.0452, 0.827, 0.7407], ["Al", 0.7706, 0.0878, 0.7849], ["O", 0.0036, 0.0057, 0.8001], ["O", 0.4887, 0.9764, 0.9647], ["Al", 0.7429, 0.7485, 0.6771], ["O", 0.0578, 0.3986, 0.7989], ["Si", 0.3392, 0.4322, 0.8229], ["Al", 0.8457, 0.0092, 0.9474], ["O", 0.6762, 0.5168, 0.9145], ["N", 0.5472, 0.6542, 0.693], ["O", 0.3488, 0.9066, 0.8585], ["N", 0.8211, 0.667, 0.9642], ["N", 0.2456, 0.4722, 0.6926], ["O", 0.2404, 0.9704, 0.8105], ["N", 0.34, 0.2896, 0.8058], ["Al", 0.5241, 0.7704, 0.8204], ["O", 0.4615, 0.4816, 0.6473], ["O", 0.7173, 0.899, 0.8016], ["O", 0.9869, 0.1873, 0.859]]}, "definitions": "The barrier for holes is the channel's valence edge less the insulator's, and that for electrons is the insulator's conduction edge less the channel's. By our own rule, the glass's valence edge passes over one filled level for every 20 anions, which in oxides usually puts it 0.2 to 0.7 eV under the highest, and with nitrogen can put it further. Its conduction edge passes over up to as many empty levels that are spread over fewer than ten atoms.", "run_times": ["r²SCAN and HSE06 on the channel's crystal (8 atoms): 8 s on 16 vCPUs (Intel Xeon).", "melt, quench and vibrations of the glass with PET-MAD, 6 runs (125 atoms): 2,406 to 3,298 s each on 4 vCPUs (AMD EPYC).", "r²SCAN relaxation of the glass in the DFT code, 6 runs (125 atoms): 117 to 375 s each on 16 vCPUs (AMD EPYC, Intel Xeon).", "levels of the glass in the DFT code, once with HSE06 and twice with dielectric-dependent PBE0, 6 runs (125 atoms): 243 to 320 s each on 16 vCPUs (AMD EPYC, Intel Xeon).", "melt and quench of the insulator on the channel with PET-MAD, 10 runs (294 atoms): 1,476 to 3,070 s each on 16 vCPUs (AMD EPYC).", "r²SCAN relaxation of the stack in the DFT code, 10 runs (390 atoms): 144 to 233 s each on 16 vCPUs (AMD EPYC, Intel Xeon)."]}